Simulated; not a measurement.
{"formula": "C4H5AgN2", "space_group": "P2_1/c", "property": "relaxed structure and formation energy", "method": {"name": "r²SCAN+rVV10", "program": "dft", "known_error": "On molecular and organic crystals with hydrogen in our tests, none with a Hubbard U, it put 14 formation energies 0.1 eV per atom below their measured enthalpies, and made volumes 5% too small, on average. Its competing phases and elements may have used one too. Put on one zero, their energies agreed within 0.13 meV per atom in nine of ten, but about one magnetic run in fifty ended in another state."}, "notes": ["The hull is built from a list of measured and predicted phases of these elements, in the same method. Most of those were relaxed by a learned potential and then loosely by DFT, which in a few left the potential's cell as it was.", "In our tests the cohesive energies of 22 transition metals missed by 0.4 eV per atom on average, and a compound carries its elements' errors in proportion.", "The formation energy leaves out zero-point energy, which matters with so much hydrogen.", "An organic compound can lie far above the hull and still keep, since its bonds change only over high barriers.", "The groups are judged by their atoms' distances, and leave out bonds to metals.", "A label such as Ag1 counts that element's sites, in the structure's order.", "The formation energy is relative to fcc Ag, graphite, N₂ molecules and H₂ molecules.", "Our list of phases has no other structure of this formula, so none was compared.", "The gap in r²SCAN+rVV10 is typically 20 to 30% too narrow, by our tests."], "values": {"formation_energy_eV_per_atom": -0.012, "energy_above_hull_meV_per_atom": 194, "cohesive_energy_eV_per_atom": 4.62, "band_gap_eV": 3.72, "gap_is_direct": false, "least_direct_gap_eV": 3.74, "density_g_per_cm3": 2.69, "volume_Å3_per_atom": 9.73, "magnetic_order": "none", "covalent_groups_of_non_metals_per_formula_unit": {"C4H5N2": 1}, "dimensions_of_bonding": 1, "is_polar": false, "nearest_neighbours_Å": {"C–H": 1.08, "C–N": 1.34, "Ag–N": 2.06}, "neighbours": {"Ag1 and Ag2": "2 N at 2.06 to 2.08 Å (180° apart)", "C1 and C2": "1 H at 1.08 Å, 1 C at 1.37 Å and 1 N at 1.37 to 1.38 Å (C–C–N 108°)", "C3": "2 N at 1.34 and 1.35 Å and 1 C at 1.48 Å", "C4": "3 H (2 at 1.09 and 1 at 1.10 Å) and 1 C at 1.48 Å", "N1 and N2": "2 C at 1.34 to 1.38 Å (106° apart) and 1 Ag at 2.06 to 2.08 Å", "H1, H2, H3, H4 and H5": "1 C at 1.08 to 1.10 Å"}, "shortest_distances_of_other_pairs_Å": {"Ag–Ag": 3.69}, "lowest_mixture_of_other_formulas": [{"formula": "NH3", "space_group": "P2_13", "share_of_atoms": 0.5, "formation_energy_eV_per_atom": -0.365, "structure_is_from": "the Materials Project"}, {"formula": "C", "share_of_atoms": 0.312}, {"formula": "C3H6N6", "space_group": "P2_1/c", "share_of_atoms": 0.104, "formation_energy_eV_per_atom": -0.23}, {"formula": "Ag", "share_of_atoms": 0.083}], "energy_above_that_mixture_meV_per_atom": 194}, "measured": ["Measured at 150 K: a = 7.738 Å, b = 5.925 Å, c = 13.072 Å and β = 123.42° (Ogborn et al., Chemical Science, 2012; COD 1515086). The relaxed volume is 6.6% smaller. In the measured cell, the relaxed fractional coordinates put every atom but H within 0.08 Å of its measured place, and every H within 0.26 Å. A measured place of H is often rough, above all where it was found with X-rays, which hardly see H and put it too near the atom that it is bonded to.", "Measured: volume 9.79 Å³/atom (293 K, diffraction).", "Measured: volume 8.31 Å³/atom (293 K, diffraction).", "Measured: volume 10.50 Å³/atom (200 K, diffraction)."], "structure": {"cell": {"a": 7.372, "b": 5.81, "c": 12.807, "beta": 121.6}, "sites": [["Ag", "2a", 0, 0, 0], ["Ag", "2b", 0.5, 0, 0], ["C", "4e", 0.1565, 0.0655, 0.2717], ["C", "4e", 0.2646, 0.5464, 0.8818], ["C", "4e", 0.2666, 0.7368, 0.2443], ["C", "4e", 0.308, 0.5442, 0.1842], ["N", "4e", 0.1581, 0.5724, 0.685], ["N", "4e", 0.3353, 0.746, 0.3643], ["H", "4e", 0.0805, 0.2317, 0.2492], ["H", "4e", 0.1595, 0.4795, 0.1054], ["H", "4e", 0.2975, 0.4918, 0.9704], ["H", "4e", 0.3848, 0.0973, 0.7482], ["H", "4e", 0.4125, 0.598, 0.1517]], "relaxed_in": "r²SCAN+rVV10", "before_relaxation": {"source": "a measured one from the Crystallography Open Database", "space_group": "P2_1/c", "cell": {"a": 7.738, "b": 5.925, "c": 13.072, "beta": 123.42}, "sites": [["Ag", "2a", 0, 0, 0], ["Ag", "2b", 0.5, 0, 0], ["C", "4e", 0.1553, 0.0533, 0.2714], ["C", "4e", 0.2659, 0.5569, 0.8806], ["C", "4e", 0.2657, 0.7375, 0.2447], ["C", "4e", 0.3087, 0.5463, 0.1869], ["N", "4e", 0.1525, 0.5793, 0.6841], ["N", "4e", 0.3375, 0.7415, 0.3645], ["H", "4e", 0.0909, 0.1928, 0.2577], ["H", "4e", 0.1857, 0.5038, 0.1122], ["H", "4e", 0.2892, 0.5056, 0.9541], ["H", "4e", 0.3591, 0.0823, 0.7396], ["H", "4e", 0.4087, 0.5904, 0.1693]]}}, "notes_on_the_results": {"notes": ["DFT reaches this structure both by itself and after a learned potential has taken the relaxation's first steps. No distortion of lower symmetry was looked for, except any that an order of spins or orbitals brings, so the crystal may be unstable against one.", "Its volume ends 7% smaller than in the measured structure from which it began. The calculation leaves out thermal and zero-point expansion.", "The strongest bonds, judged by their lengths, form chains, and the shortest contact between those is H–H at 2.10 Å. Between atoms other than H it is C–C at 3.18 Å.", "No moments survive from a start with parallel spins.", "The band gap is indirect, from Γ to the zone-boundary point k = (0, 0.5, 0.5). The least direct gap lies at Γ. Here k is in the reciprocal axes of the conventional cell."]}, "run_times": {"relaxation_and_ground_state": ["The learned potential PET-MAD, first guess at the structure, which DFT may not use (48 atoms): 16 s on 4 vCPUs (Intel Xeon).", "r²SCAN+rVV10 single point, 2 runs (48 atoms, 18 k-points, spin-polarised): 11 to 13 s each on 16 vCPUs (AMD EPYC).", "r²SCAN+rVV10 relaxation, 5 runs (48 atoms): from 9 s (18 k-points, 2 steps) to 24 s (18 k-points, 12 steps) on 16 vCPUs (AMD EPYC), summing to 84 s.", "r²SCAN+rVV10 single point with band energies, 2 runs (48 atoms, 18 k-points): 11 s (bands at 26 k-points) and 19 s (bands at 73 k-points) on 16 vCPUs (AMD EPYC).", "Together these used 38 vCPU-minutes."]}}